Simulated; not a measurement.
{"formula": "Rb3NaSc2Cl9", "space_group": "P-3m1", "property": "band gap", "method": {"name": "HSE06, without phonons or spin–orbit coupling", "program": "dft", "known_error": "In our tests HSE06 and r²SCAN disagreed on which magnets are half-metals, as on Co₂MnSi and Co₂FeSi, and we have no test of one spin's gap against measurement."}, "notes": ["HSE06 exaggerates a metal's splitting of the spins, and can make a half-metal of one that really has no such gap, or no moments.", "The calculation keeps the crystal's symmetry, so it could miss a gap that needs orbitals or charges to order, or atoms to pair.", "The remaining notes are on the crystal's structure and ground state.", "Without a U, r²SCAN+rVV10 can turn an insulating oxide or halide with moments into a metal.", "r²SCAN+rVV10 can give a metal moments that are too large, or that the real one lacks, and can choose the wrong order."], "caution": "The crystal's structure or ground state is in some doubt; see the notes after the results.", "structure": {"cell": {"a": 7.254, "c": 8.856}, "sites": [["Rb", "1a", 0, 0, 0], ["Rb", "2d", "1/3", "2/3", 0.3477], ["Na", "1b", 0, 0, 0.5], ["Sc", "2d", "1/3", "2/3", 0.8347], ["Cl", "3e", 0.5, 0, 0], ["Cl", "6i", 0.1704, 0.8296, 0.6776]], "relaxed_in": "r²SCAN+rVV10", "starting_structure": "a calculated one from the Alexandria database"}, "values": {"band_gap_eV": 0.0, "gap_of_one_spin_eV": 5.82, "sizes_of_the_largest_moments_within_atomic_spheres_μB": {"Sc": 0.33}}, "ground_state": {"method": "r²SCAN+rVV10", "program": "dft", "energy_above_hull_meV_per_atom": 19, "band_gap_eV": 0.0, "magnetic_order": "ferromagnetic", "kind_of_order_is_decided_in_this_method": false}, "notes_on_the_results": {"notes": ["The valence and conduction bands overlap, by at least 0.04 eV.", "It is a half-metal in HSE06: the minority spin has a gap of 5.82 eV, with the Fermi level about 5.1 eV above the gap's lower edge.", "In r²SCAN+rVV10 it is a half-metal too.", "The remaining notes are on the crystal's structure and ground state.", "The magnetic order is undecided, since the lowest states are too close to rank with confidence.", "The Sc ions lie on a symmetry axis and, by a rough count from the net moment, may have their d level partly filled. Uniform strains that split it led to no clearly lower state, but no run started from a Jahn–Teller distortion that alternates from ion to ion. So r²SCAN+rVV10 could have missed a gap that needs such a distortion, or an order of the orbitals or charges."]}, "run_times": {"this_property": ["HSE06 single point with band energies (15 atoms, 36 k-points, bands at 4 k-points, spin-polarised): 94 s on 16 vCPUs (Intel Xeon)."]}}